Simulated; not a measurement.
{"formula": "V5Si3", "space_group": "I4/mcm", "property": "surface energy and work function", "of": {"face": "(1 1 0)", "termination": "half a plane of Si, with 2 V at 0.99 Å beneath it as cut"}, "method": {"name": "r²SCAN on a slab", "program": "dft", "known_error": "In our r²SCAN tests, work functions were 0.2 eV too low on average and up to 0.7 (37 faces of 16 crystals), and five elements' mean surface energies within 21% of measurement; compounds' are untested."}, "notes": ["The surface stress is rough: in our test on one face of a metal, it went from 0.8 to 1.9 N/m with the mesh and the thickness.", "The cut leaves half of one plane on each side, and a face that ends in a whole plane can have very different values.", "The cut breaks 38.6 V–Si (2.49 to 2.50 Å) and 25.8 V–V (3.07 to 3.13 Å) bonds per nm², for the two new faces together.", "The slab is bare and stoichiometric. A learned potential (PET-OMat) chose its cut and starting positions, from which r²SCAN relaxed it. A reconstruction may have been missed, and no other thickness was tried."], "structure": {"cell": {"a": 9.35, "c": 4.697}, "sites": [["V", "4b", 0, 0.5, 0.25], ["V", "16k", 0.0745, 0.2246, 0], ["Si", "4a", 0, 0, 0.25], ["Si", "8h", 0.1659, 0.6659, 0]], "relaxed_in": "r²SCAN", "starting_structure": "a measured one from the Crystallography Open Database", "slab": {"atoms": 64, "thickness_A": 13.2, "surface_cell": {"a": 4.7, "b": 13.22, "gamma": 90.0}}}, "values": {"surface_energy_J_per_m2": 2.78, "work_function_eV": 4.51, "tensile_surface_stress_averaged_over_directions_N_per_m": 3.7, "outer_atoms_move_out_from_slab_middle_A": {"Si": 0.01}}, "ground_state": {"method": "r²SCAN", "program": "dft", "energy_above_hull_meV_per_atom": 0, "magnetic_order": "none"}, "notes_on_the_results": {"notes": ["Another cut of this face gives 2.77 J/m², as the mean of its two sides."]}, "run_times": {"this_property": ["The learned potential PET-OMat, first guess at the structure, which DFT may not use (16 atoms): 10 s on 4 vCPUs (AMD EPYC).", "The learned potential PET-OMat, screening and relaxations of candidate slabs, 4 runs (at most 112 atoms): from 47 s (1 face) to 5.0 min (12 faces) on 16 vCPUs, summing to 7.8 min.", "r²SCAN relaxation in a fixed cell, 4 runs (cell with vacuum): from 2.3 min (48 atoms, 32 k-points, 4 steps) to 6.0 min (48 atoms, 36 k-points, 6 steps) on 16 vCPUs (AMD EPYC), summing to 17 min.", "r²SCAN single point, 8 runs: from 21 s (16 atoms, 1,024 k-points) to 2.7 min (64 atoms, 60 k-points, cell with vacuum) on 16 vCPUs, summing to 12 min.", "Together these used 9.7 vCPU-hours.", "These runs were for 4 cuts of its faces together."]}}